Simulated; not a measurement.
{"formula": "K2(ClF4)(HF2)", "space_group": "P-1", "property": "refractive index and optical absorption", "method": {"name": "r²SCAN by independent particles, moved to HSE06's gap, without excitons, local fields, phonons or spin–orbit coupling", "program": "dft", "known_error": "In our tests on 54 crystals with direct gaps over 1.2 eV, it missed the refractive index measured below the gap by 3% on average, while Abbe numbers were about a quarter too high, and absorption near the edge was often only half the measured."}, "notes": ["Local fields, which are strong in a molecule or a molecular ion, would lower the index most along its bonds, and can halve the birefringence.", "The onsets rest on HSE06's gap, which is too narrow in such halides, and leave out excitons, which lower a real edge and so take back part of that error. In our tests on five, that gap lay from 1.5 eV under the measured edge of absorption to 0.3 above it.", "Coordinates of k are in the reciprocal axes of the conventional cell.", "The remaining notes are on the crystal's structure and ground state.", "The gap of a halide in r²SCAN is typically 25 to 35% too narrow, by our tests."], "caution": "The crystal's structure or ground state is in some doubt; see the notes after the results.", "structure": {"cell": {"a": 5.405, "b": 5.147, "c": 7.109, "alpha": 93.12, "beta": 110.97, "gamma": 121.22}, "sites": [["K", "2i", 0.4323, 0.711, 0.1894], ["H", "1a", 0, 0, 0], ["Cl", "1g", 0, 0.5, 0.5], ["F", "2i", 0.1155, 0.9047, 0.9398], ["F", "2i", 0.0668, 0.3574, 0.7291], ["F", "2i", 0.4295, 0.7197, 0.5764]], "relaxed_in": "r²SCAN", "starting_structure": "a calculated one from the Alexandria database"}, "values": {"refractive_index_at_long_wavelengths": 1.54, "electronic_permittivity": 2.38, "refractive_index_at_589_nm": 1.56, "refractive_index_at_589_nm_by_polarisation": {"at 34° from b": 1.36, "at 32° from a": 1.65, "at 36° from c": 1.66}, "birefringence_at_long_wavelengths": 0.271, "birefringence_at_589_nm": 0.294, "abbe_number": 38, "onset_of_direct_absorption_at_1_per_μm_eV": 5.93, "onset_above_band_gap_eV": 0.17, "onset_of_direct_absorption_at_10_per_μm_eV": 6.44, "direct_absorption_at_589_nm_per_μm": 0, "efficiency_of_an_ideal_solar_cell_0.5_μm_thick_by_direct_absorption_percent": 0.0}, "ground_state": {"method": "r²SCAN", "program": "dft", "energy_above_hull_meV_per_atom": 25, "magnetic_order": "none"}, "notes_on_the_results": {"notes": ["Every transition is moved up by 1.54 eV, which makes the least direct gap 5.84 eV, as in HSE06. The band gap in HSE06 is 5.76 eV, and without phonons nothing is absorbed between the two.", "The transition across r²SCAN's least direct gap, at the zone-boundary point k = (0, 0, 0.5), is forbidden or nearly so: its Kane energy 2|p|²/m is under 0.01 eV. The first transition at that point whose mean Kane energy is 1 eV or more lies 0.64 eV higher.", "Some polarisation reaches 1 per μm at 5.89 eV, and at 6.47 eV all of them do, a spread of 0.57 eV. The first polarisation lies at 41° from c and the last at 37° from b, 75° apart. In between, the strongest absorption falls back to 0.09 per μm, at 6.34 eV.", "Up to 13 eV, the mean ε₂, smoothed by 0.1 eV, has peaks of 6.5 at 6.7 eV, 1.7 at 7.5 eV and 6.5 at 9.1 eV.", "The remaining notes are on the crystal's structure and ground state.", "The crystal's relaxation moved far from the starting structure."]}, "run_times": {"this_property": ["HSE06 single point with band energies (10 atoms, 48 k-points, bands at 4 k-points): 16 s on 16 vCPUs (Intel Xeon).", "r²SCAN single point with independent-particle optics (10 atoms, 120 k-points, 67 bands, k·p interpolation between the k-points): 41 s on 4 vCPUs (Intel Xeon).", "r²SCAN single point with independent-particle optics (10 atoms, 120 k-points, 1 k-point for the optics, 19 empty bands): 22 s on 4 vCPUs (Intel Xeon).", "Together these used 8.5 vCPU-minutes."]}}